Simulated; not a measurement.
{"formula": "Ba2HgSb2", "space_group": "Cmc2_1", "property": "refractive index and optical absorption", "method": {"name": "r²SCAN+rVV10 by independent particles, moved to HSE06's gap, without excitons, local fields, phonons or spin–orbit coupling", "program": "dft", "known_error": "In our tests on 54 crystals with direct gaps over 1.2 eV, it missed the refractive index measured below the gap by 3% on average, while Abbe numbers were about a quarter too high, and absorption near the edge was often only half the measured."}, "notes": ["If p, d or f levels of Hg and Sb form a band edge, spin–orbit coupling mixes them, which can brighten a weak or forbidden transition, though not one that parity forbids, and can shrink the spread between polarisations.", "The remaining notes are on the crystal's structure and ground state.", "The ground state's two gaps alone don't show whether spin–orbit coupling has inverted the bands.", "With spin–orbit coupling a gap in r²SCAN+rVV10 is usually too narrow, unless the bands are inverted, so it needn't be nearer the real one than the gap without."], "caution": "Some of these results are doubtful; see the notes after them.", "structure": {"cell": {"a": 4.904, "b": 18.288, "c": 8.347}, "sites": [["Ba", "4a", 0, 0.0285, 0], ["Ba", "4a", 0, 0.207, 0.3305], ["Hg", "4a", 0, 0.4097, 0.1561], ["Sb", "4a", 0, 0.1685, 0.7349], ["Sb", "4a", 0, 0.4333, 0.7901]], "relaxed_in": "r²SCAN+rVV10", "starting_structure": "a calculated one, made by putting other elements into a structure from the Materials Project or the Crystallography Open Database and relaxing it with the learned potential PET-OMat"}, "values": {"refractive_index_at_long_wavelengths": 3.58, "electronic_permittivity": 12.8, "refractive_index_at_589_nm": 4.33, "refractive_index_at_589_nm_by_polarisation": {"along a": 4.48, "along b": 4.16, "along c": 4.34}, "birefringence_at_long_wavelengths": 0.265, "birefringence_at_589_nm": 0.319, "abbe_number": null, "onset_of_direct_absorption_at_1_per_μm_eV": 0.67, "onset_above_band_gap_eV": 0.14, "onset_of_direct_absorption_at_10_per_μm_eV": 1.74, "direct_absorption_at_589_nm_per_μm": 25, "efficiency_of_an_ideal_solar_cell_0.5_μm_thick_by_direct_absorption_percent": 15.0}, "ground_state": {"method": "r²SCAN+rVV10", "program": "dft", "energy_above_hull_meV_per_atom": 23, "magnetic_order": "none"}, "notes_on_the_results": {"notes": ["Every transition is moved up by 0.24 eV, which makes the least direct gap 0.53 eV, as in HSE06. That is also its band gap.", "The transition across r²SCAN+rVV10's least direct gap, at Γ, is weak: its Kane energy 2|p|²/m is 0.42 eV, as a mean over polarisations (1.3 along a, 0.00 along b and 0.00 along c). The first transition at that point whose mean Kane energy is 1 eV or more lies 0.12 eV higher.", "Some polarisation reaches 1 per μm at 0.65 eV, and at 1.11 eV all of them do, a spread of 0.46 eV. By axis, it is first reached at 1.11 eV along a, 0.65 eV along b and 0.71 eV along c.", "Up to 8 eV, the mean ε₂, smoothed by 0.1 eV, has a peak of 17 at 2.8 eV.", "Light of 589 nm lies above the direct gap, so the index there is the real part of a complex one, which we haven't tested and which can change fast with the wavelength. The mean index doesn't rise from 656 nm to 486, where it is 4.37 and 3.73, so it has no Abbe number.", "Sunlight (AM1.5G) offers 65.6 mA/cm² above the band gap of 0.53 eV, of which a film 500 nm thick on a mirror, with no reflection at its front, absorbs 60.3. With only the radiative loss of a perfect absorber with that gap, a film's efficiency would be 15.0%.", "Spin–orbit coupling, which is left out, narrows the least direct gap by 0.16 eV, and may move the onsets by as much. A solar cell's efficiency could be far from this one.", "Spin–orbit coupling may invert these bands, which would make this spectrum's edge false.", "The onsets share the error of HSE06's gap. In our tests on 27 semiconductors to which it gave under 1 eV, HSE06 missed the measured gap by 0.2 eV on average.", "The remaining notes are on the crystal's structure and ground state.", "The crystal lies 23 meV per atom above another structure of this formula, one built by analogy with a form of Ba₂HgBi₂, in space group Pbcm.", "In r²SCAN+rVV10, a gap as narrow as this crystal's is often half the real one, or less."]}, "run_times": {"this_property": ["HSE06 single point with band energies, 2 runs (10 atoms, 48 k-points): 25 s (bands at 1 k-point) and 46 s (bands at 4 k-points) on 16 vCPUs (Intel Xeon).", "r²SCAN+rVV10 single point with independent-particle optics (10 atoms, 120 k-points, 60-point k-mesh for the optics, 154 bands, k·p interpolation between the k-points): 1.7 min on 4 vCPUs (Intel Xeon).", "r²SCAN+rVV10 single point with independent-particle optics (10 atoms, 120 k-points, 1 k-point for the optics, 35 empty bands): 74 s on 4 vCPUs (Intel Xeon).", "Together these used 31 vCPU-minutes."]}}